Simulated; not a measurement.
{"formula": "K2SrInAs2", "space_group": "Pmc2_1", "property": "orbital make-up of the electronic states", "method": {"name": "r²SCAN+rVV10, with Löwdin's projections of the states", "program": "our DFT code", "known_error": "In our tests on 61 crystals, our DFT code and VASP agreed within 0.05 eV on a centre and 1 point on a share nine times in ten, but another choice of orbitals often changes a share by 10 to 60% of itself, and typically moves a centre by 0.1 eV, or by 0.3 for an early metal's d and 0.7 for a metal's p."}, "notes": ["Our DFT code projects the states on free atoms' orbitals, made orthogonal by Löwdin's method, and our own script averages over energy, so counts and shares are approximate.", "A shell's centre is the mean energy of the middle 80% of its filled states, over all its element's atoms, and its marks are the means around their 10% and 90% points. Its count includes its share of the bonds, so a formally empty shell has one too.", "Energies are from the Fermi level, and states are counted down to −17 eV. A shell may have gaps between its marks, so its centre is a mean and needn't be a level. Weight in a distant band can pull a mark far out, and the centre too.", "Densities of states are of both spins, and are converged to about 5%, except beside narrow peaks and in dips. Those at the Fermi level are averaged over about 0.1 eV, so beside a steep edge they take in its tail.", "The empty d shell of K isn't projected on, though those of Ca, Sr and Ba are. So the other atoms' figures take in part of that weight, and can read up to about a fifth higher than they would beside one of those three.", "The rest of the states lies in shells that aren't named, such as most elements' outer s, or in no orbital, as between the atoms. Most metals' empty p shells aren't projected on, so their neighbours' counts and shares take in part of that weight.", "The empty d shell of Sr is projected on for the shares, and not for the counts.", "The d shell of Sr is wide enough to take in part of the neighbours' states, so its weight at the Fermi level can be too high.", "These states are calculated without spin–orbit coupling, which would split In 5p."], "caution": "The crystal's structure or ground state is in some doubt; see the notes after the results.", "values": {"filled_shells": {"K 3p": {"electrons_per_atom": 6.0, "centre_eV": -15.68, "lower_mark_eV": -15.9, "upper_mark_eV": -15.5}, "In 5s": {"electrons_per_atom": 1.3, "centre_eV": -5.75, "lower_mark_eV": -10.0, "upper_mark_eV": -2.2}, "In 5p": {"electrons_per_atom": 2.0, "centre_eV": null, "lower_mark_eV": null, "upper_mark_eV": -0.8}, "As 4s": {"electrons_per_atom": 1.7, "centre_eV": -10.5, "lower_mark_eV": -11.1, "upper_mark_eV": -7.8}, "As 4p": {"electrons_per_atom": 4.4, "centre_eV": -2.22, "lower_mark_eV": -4.3, "upper_mark_eV": -1.2}}, "states_at_the_fermi_level_per_eV_per_atom": 0.21, "mean_states_per_eV_per_atom_in_ranges_from_the_fermi_level": {"−1.5 to 0 eV": 0.23, "−0.3 to 0 eV": 0.22, "0 to 0.3 eV": 0.2, "0 to 1.5 eV": 0.25}, "shares_at_the_fermi_level_percent": {"As 4p": 39, "In 5p": 20, "In 5s": 15, "Sr 4d": 10, "As 4s": 3, "the rest": 13}, "states_at_the_fermi_level_per_eV_per_atom_of_its_element": {"Sr 4d": 0.13, "In 5s": 0.18, "In 5p": 0.25, "As 4s": 0.018, "As 4p": 0.24}}, "structure": {"cell": {"a": 4.456, "b": 9.322, "c": 8.716}, "sites": [["K", "2a", 0, 0.1831, 0], ["K", "2b", 0.5, 0.0829, 0.3168], ["Sr", "2a", 0, 0.4501, 0.3976], ["In", "2b", 0.5, 0.3068, 0.7066], ["As", "2a", 0, 0.1618, 0.6004], ["As", "2b", 0.5, 0.4165, 0.1266]], "relaxed_in": "r²SCAN+rVV10", "starting_structure": "a calculated one from the Alexandria database"}, "ground_state": {"method": "r²SCAN+rVV10", "program": "our DFT code", "energy_above_hull_meV_per_atom": 45, "magnetic_order": "none"}, "notes_on_the_results": {"notes": ["Part of In 5p lies far down, among the s bands, which pull its lower mark down to −10.5 eV, and can pull its centre too, which comes out at −3.59 eV, so neither is given as a value.", "Within 1.5 eV of the Fermi level the density of states, per eV and atom and averaged over about 0.1 eV, is highest (0.49) at the lower end of that range. Within 1.5 eV of the Fermi level it is lowest (0.059) at +0.85 eV.", "The remaining notes are on the crystal's structure and ground state.", "The crystal's relaxation moved far from the starting structure."]}, "run_times": {"this_property": ["Our DFT code, r²SCAN+rVV10 single point with density of states, 2 runs (12 atoms, 128 k-points, 840-point k-mesh for the density of states): 2.3 to 2.8 min each on 16 vCPUs (Intel Xeon).", "Of these, the runs added for the analysis of the shells (methods run: r²SCAN+rVV10) used 45 vCPU-minutes.", "Of these, the runs added for the analysis of the Fermi level (methods run: r²SCAN+rVV10) used 37 vCPU-minutes.", "A calculation may also rest on runs that weren't added for it."]}}